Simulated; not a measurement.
{"formula": "Zr2Pd9Bi", "space_group": "P4/mmm", "property": "orbital make-up of the electronic states", "method": {"name": "r²SCAN, with Löwdin's projections of the states", "program": "our DFT code", "known_error": "In our tests on 61 crystals, our DFT code and VASP agreed within 0.05 eV on a centre and 1 point on a share nine times in ten, but another choice of orbitals often changes a share by 10 to 60% of itself, and typically moves a centre by 0.1 eV, or by 0.3 for an early metal's d and 0.7 for a metal's p."}, "notes": ["Our DFT code projects the states on free atoms' orbitals, made orthogonal by Löwdin's method, and our own script averages over energy, so counts and shares are approximate.", "A shell's centre is the mean energy of the middle 80% of its filled states, over all its element's atoms, and its marks are the means around their 10% and 90% points. Its count includes its share of the bonds, so a formally empty shell has one too.", "Energies are from the Fermi level, and states are counted down to −12 eV, or −17 for Zr 4d, Bi 6s and Bi 6p. A shell may have gaps between its marks, so its centre is a mean and needn't be a level. Weight in a distant band can pull a mark far out, and the centre too.", "Densities of states are of both spins, and are converged to about 5%, except beside narrow peaks and in dips. Those at the Fermi level are averaged over about 0.1 eV, so beside a steep edge they take in its tail.", "The rest of the states lies in shells that aren't named, such as most elements' outer s, or in no orbital, as between the atoms. Most metals' empty p shells aren't projected on, so their neighbours' counts and shares take in part of that weight.", "These states are calculated without spin–orbit coupling, which would split Bi 6p."], "values": {"filled_shells": {"Zr 4d": {"electrons_per_atom": 2.7, "centre_eV": -3.52, "lower_mark_eV": -5.5, "upper_mark_eV": -1.0}, "Pd 4d": {"electrons_per_atom": 9.3, "centre_eV": -3.37, "lower_mark_eV": -5.1, "upper_mark_eV": -1.6}, "Bi 6s": {"electrons_per_atom": 1.7, "centre_eV": -11.5, "lower_mark_eV": -12.7, "upper_mark_eV": -3.1}, "Bi 6p": {"electrons_per_atom": 3.1, "centre_eV": -4.36, "lower_mark_eV": -6.3, "upper_mark_eV": -0.6}}, "states_at_the_fermi_level_per_eV_per_atom": 0.32, "mean_states_per_eV_per_atom_in_ranges_from_the_fermi_level": {"−1.5 to 0 eV": 0.57, "−0.3 to 0 eV": 0.21, "0 to 0.3 eV": 0.48, "0 to 1.5 eV": 0.68}, "shares_at_the_fermi_level_percent": {"Pd 4d": 40, "Bi 6p": 28, "Zr 4d": 17, "Bi 6s": 1, "the rest": 14}, "states_at_the_fermi_level_per_eV_per_atom_of_its_element": {"Zr 4d": 0.33, "Pd 4d": 0.17, "Bi 6s": 0.02, "Bi 6p": 1.08}}, "structure": {"cell": {"a": 4.023, "c": 12.175}, "sites": [["Zr", "2g", 0, 0, 0.3362], ["Pd", "1c", 0.5, 0.5, 0], ["Pd", "2e", 0, 0.5, 0.5], ["Pd", "2h", 0.5, 0.5, 0.3377], ["Pd", "4i", 0, 0.5, 0.1777], ["Bi", "1a", 0, 0, 0]], "relaxed_in": "r²SCAN", "starting_structure": "a calculated one from the Alexandria database"}, "ground_state": {"method": "r²SCAN", "program": "our DFT code", "energy_above_hull_meV_per_atom": 9, "magnetic_order": "none"}, "notes_on_the_results": {"notes": ["Within 1.5 eV of the Fermi level the density of states, per eV and atom and averaged over about 0.1 eV, is highest (1.54) at +1.15 eV. Within 1.5 eV of the Fermi level it is lowest (0.20) at −0.25 eV."]}, "run_times": {"this_property": ["Our DFT code, r²SCAN single point with density of states (12 atoms, 243 k-points, 1,536-point k-mesh for the density of states): 22 s on 16 vCPUs (AMD EPYC)."]}}